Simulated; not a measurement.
{"formula": "MgSnO3", "space_group": "R-3", "property": "Mössbauer parameters", "of": {"nucleus": "119Sn"}, "method": {"name": "r²SCAN", "program": "dft", "known_error": "In our tests its isomer shifts missed 27 measured ones by 0.12 mm/s on average, and its splittings were typically a quarter off, and too large for tin(II)."}, "notes": ["The parameters are for atoms at rest. Velocities are for the γ ray of 23.87 keV. The splitting has the sign of eQVzz, for the excited level's tabulated quadrupole moment Q of −132 mb (Stone, IAEA, INDC(NDS)-0833, 2021).", "The isomer shift is against CaSnO₃ or SnO₂, from the density at the nucleus by a straight line that is fitted to the measured shifts of 27 sites. How well it ranks similar crystals hasn't been tested.", "Spin–orbit coupling is left out, which can move the gradients at and beside Sn. In our tests it moved some heavy elements' by next to nothing, and Bi's in Bi₂Se₃ by over half.", "The remaining notes are on the crystal's structure and ground state.", "The gap in r²SCAN is typically 20 to 30% too narrow, by our tests."], "values": {"sites": {"Sn": {"isomer_shift_mm_per_s": 0.21, "quadrupole_splitting_mm_per_s": -0.37, "Vzz_1e21_V_per_m2": 4.5, "asymmetry": 0, "Vzz_axis": "along c"}}}, "structure": {"cell": {"a": 5.265, "c": 14.102}, "sites": [["Mg", "6c", 0, 0, 0.1435], ["Sn", "6c", 0, 0, 0.3523], ["O", "18f", 0.0056, 0.3031, 0.2512]], "relaxed_in": "r²SCAN", "starting_structure": "a calculated one from the Materials Project"}, "ground_state": {"method": "r²SCAN", "program": "dft", "energy_above_hull_meV_per_atom": 9, "magnetic_order": "none"}, "notes_on_the_results": {"notes": ["By Löwdin's projections, Sn's valence shell holds 0.84 s and 1.51 p electrons, of which the p orbital along the axis of Vzz holds 0.51 electrons, and the two across it 0.50 each on average. These counts move charge from anions to cations, so they compare only between sites with like neighbours, and to about 0.03 electron. In our tests an imbalance of under 0.2 electron followed the gradient poorly. In a few test crystals an s electron was worth about +3.6 mm/s of shift, and a p electron −0.4."]}, "run_times": {"this_property": ["r²SCAN single point with electric field gradients (10 atoms, 7×7×7 k-mesh): 8 s on 4 vCPUs (AMD EPYC).", "r²SCAN single point (10 atoms, 7×7×7 k-mesh): 8 s on 4 vCPUs (AMD EPYC).", "Together these used 64 vCPU-seconds."]}}